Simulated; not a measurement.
{"film": "amorphous Ga₂O₃", "defect": "one added H", "method": "Plane-wave PAW DFT in VASP 6.6.1, with the potentials In_d, Ga_d_GW, Zn, O and H, at 450 eV, in a periodic amorphous cell of about 72 metal atoms, made self-consistent at the one k-point (¼, ¼, ¼). Each run begins with a rough one in PBEsol, which in a charged cell gives a BRMIX warning, as it starts from neutral atoms. Every run is a single point at a structure that r²SCAN relaxed in our DFT code, in a cell that a learned potential had quenched. A defect's structure is a minimum from a search about one site. It needn't be the lowest there, nor its charge the stable one. The cell has one defect for about 100 O, and a uniform background cancels any charge. Its O are matched to the perfect film's by the least movement, which also names any vacant site, and a distance from the defect is from the nearest of that site and its H. r²SCAN and LAK are meta-GGAs, and HSE06 is a screened hybrid. A shift is a core electron's binding energy, as XPS sees it, less its element's mean in the perfect cell. An initial-state shift has no hole, and is that of the depth of r²SCAN's 1s level, for the metals too. A shift with the hole comes from the cost in total energy of taking an electron from one atom's O 1s, In 3d, Ga 2p or Zn 2p shell and out of the cell, while the valence electrons relax, without spin, and the atoms and the other core electrons are held. That cost less the 1s level's depth is set against its mean over eight O, or two atoms of that metal, drawn at random from the perfect cell, and the difference is added to the initial-state shift. A defect's cell is aligned with the perfect one on the levels of the half of the atoms that lie furthest from the defect. The atoms described are any hydroxyl's O, the nearest metal to any H on metal and, where electrons are trapped, the nearby metal or pair of metals whose spheres gain most s electrons in r²SCAN. Beside an H, those must also match the metals that hold the electrons in our DFT code. If that leaves no O or no metal, the most changed one is added, which is that within 4 Å whose 1s level the defect moves most, up or down. In, Ga and Zn count as bonded to O within 2.65, 2.35 and 2.5 Å, and to H within 2.45, 2.2 and 2.25, and H to O within 1.3.", "film's_making": "The film is modelled by 8 cubic, periodic and stoichiometric cells of 180 atoms, with no surface and no hydrogen of their own. A learned potential cooled each from a melt, at 10 K/ps from 1,900 to 700 K, at no pressure. r²SCAN relaxed the cells to zero pressure, though a cube keeps a shear stress of about 1 GPa, and aged them: it put a vacancy (neutral, and +2) or a proton at each O, or a hydride beside each metal atom, relaxed, undid that and relaxed again, and kept any form that was over 0.04 eV lower with no O–O or metal–metal bond. A wider search can still find lower ones. A sputtered or ALD film isn't made so, and its structure may differ.", "known_errors": "An initial-state shift can have the wrong sign beside a defect: in our first 450 or so defects, r²SCAN's hole added 0.4 to 1.0 eV at a hydroxyl, and took 0.3 to 1.0 eV from a metal with trapped electrons, 0.2 ± 0.1 from a hydride's metal and 0.1 ± 0.2 from an O beside a vacancy. Beside a charged defect that was alone, with no free carriers, the shifts would be roughly 0.2 eV higher for each positive charge and lower for each negative one, which can be 100% of them, and that isn't added. The few drawn atoms leave the zero of the shifts with a hole unsure by about 0.04 eV, or 8% of a shift of 0.5 eV. In five defects' cells, a cutoff of 600 eV or four k-points moved r²SCAN's shifts by at most 0.01 eV, or 2% of their mean size. Between gases, such shifts were within about 5% of those of PySCF with all electrons, though each metal had only two or three gases. No larger cell was tried, and no second code has repeated a film.", "lab_check": "Against hydroxyls' measured O 1s shifts in eight crystalline hydroxides and oxyhydroxides, r²SCAN's were 14% (0.16 eV) off on average, mostly too small, which passes our bar of 25%. LAK's and HSE06's were 12% off. In amorphous InGaZnO₄, ZnGa₂O₄ and ZnAl₂O₄, seven separations of O 1s from a metal's line, less the same in that metal's own oxide, were 92% (0.23 eV) off in r²SCAN, which misses that bar, though the sources themselves scatter by 0.1 to 0.3 eV. The shifts of metal–metal bonds in GaSe and InSe had the right sign and were 33% too small, but are too few for a test. No shift at a vacancy or a hydride was checked.", "series": "XPS shifts: added H atoms in amorphous Ga₂O₃", "cell": {"name": "cell 8, site 83", "atoms_with_no_defect": "Ga72 O108", "side_Å": 12.96, "film's_density_g/cm³": 5.26}, "charge": "−1", "hydrogen_is": "a hydroxyl", "atoms_within_4_Å_of_the_defect_or_described_below,_by_their_numbers_in_this_cell,_xyz_in_Å": "H 180: 0.00 0.00 0.00; O 125: -0.75 0.40 -0.53; O 83: 1.26 -0.69 0.53; Ga 55: 2.02 -0.52 -1.17; Ga 19: -2.10 -0.90 -0.82; O 147: -1.57 -1.63 0.99; Ga 67: -0.23 0.60 -2.49; Ga 4: -0.81 2.21 1.05; Ga 59: 0.18 -2.17 1.41; O 143: 0.70 -1.25 -2.27; O 174: 1.57 1.10 -1.92; O 101: 0.80 1.67 2.01; Ga 10: 1.93 0.20 2.09; O 157: -2.30 1.10 1.69; O 160: 0.87 -1.25 2.88; O 94: -2.24 0.13 -2.46; Ga 40: -2.44 -0.69 2.34; O 111: -1.70 -2.53 -1.75; O 102: -0.87 2.41 -2.45; Ga 12: -0.23 3.47 -1.00; O 81: 1.37 -3.39 0.64; Ga 62: 0.00 -2.89 -2.54; O 100: -3.85 -0.30 -0.29; O 149: 3.31 -1.81 -0.94", "about_this_form": ["Its H is bonded as at charge +1, and metals nearby trap the two further electrons. Except in Ga-rich films with no In, such forms nearly always lie over their site's form at +1 in HSE06, even with the Fermi level at the conduction edge.", "The film doesn't go back once this defect is undone, so its changes include a lasting rearrangement."], "atoms": [{"line": "O 1s of atom 125", "is": "a hydroxyl's O", "neighbours_(and_how_many_O_each_metal_has)": "Ga at 1.90 Å (5 O), Ga at 2.04 Å (6 O); H at 1.000 Å", "from_the_defect_Å": 1.0, "in_the_perfect_film": "Ga at 1.80 Å (4 O), Ga at 1.87 Å (4 O), Ga at 2.13 Å (6 O)", "moved_from_there_Å": 2.55, "initial-state_shift_in_r²SCAN_eV": -0.04, "of_which_the_change_from_the_perfect_film_eV": 0.66, "shift_with_the_hole_eV": {"r²SCAN": 0.26, "LAK": 0.35, "HSE06": 0.25}}, {"line": "Ga 2p of atom 4", "is": "a metal with a share of the trapped electrons", "neighbours": "O at 1.95, 1.97 and 1.98 Å; nearest metal Ga at 2.47 Å", "from_the_defect_Å": 2.58, "in_the_perfect_film": "O at 1.80, 1.89, 1.89 and 1.90 Å; nearest metal Ga at 2.88 Å", "moved_from_there_Å": 0.25, "s_electrons_gained_in_r²SCAN": 0.12, "initial-state_shift_in_r²SCAN_eV": -0.01, "of_which_the_change_from_the_perfect_film_eV": -0.17, "shift_with_the_hole_eV": {"r²SCAN": -0.44, "LAK": -0.43, "HSE06": -0.48}}, {"line": "Ga 2p of atom 12", "is": "a metal with a share of the trapped electrons", "neighbours": "O at 1.85, 1.90 and 1.93 Å; nearest metal Ga at 2.47 Å", "from_the_defect_Å": 3.62, "in_the_perfect_film": "O at 1.81, 1.86, 1.86 and 1.87 Å; nearest metal Ga at 2.83 Å", "moved_from_there_Å": 0.64, "s_electrons_gained_in_r²SCAN": 0.09, "initial-state_shift_in_r²SCAN_eV": -0.37, "of_which_the_change_from_the_perfect_film_eV": 0.14, "shift_with_the_hole_eV": {"r²SCAN": -0.82, "LAK": -0.87, "HSE06": -0.87}}], "other_atoms_within_4_Å": {"columns": "the atom (and its neighbours), its distance from the defect in Å, its initial-state shift in r²SCAN, and the change in that from the perfect film, in eV", "rows": ["O 83 (Ga3) 1.53 -0.24 0.21", "Ga 55 (4 O) 2.39 0.00 0.12", "Ga 19 (5 O, was 4 O) 2.43 0.17 -0.14", "O 147 (Ga3) 2.47 0.19 -0.47", "Ga 67 (6 O, was 5 O) 2.58 -0.33 0.01", "Ga 59 (5 O) 2.59 0.14 0.07", "O 143 (Ga3) 2.68 -0.33 -0.18", "O 174 (Ga3) 2.72 -0.31 -0.17", "O 101 (Ga3) 2.73 -0.12 -0.29", "Ga 10 (5 O) 2.85 0.06 -0.04", "O 157 (Ga3) 3.06 0.29 -0.30", "O 160 (Ga3) 3.26 0.15 0.02", "O 94 (Ga4, was Ga3) 3.33 -0.61 -0.24", "Ga 40 (4 O) 3.45 0.21 -0.17", "O 111 (Ga3) 3.52 0.26 -0.20", "O 102 (Ga3) 3.55 -0.45 0.35", "O 81 (Ga3) 3.71 0.30 0.03", "Ga 62 (4 O) 3.85 0.02 -0.10", "O 100 (Ga3) 3.87 0.44 0.01", "O 149 (Ga3) 3.89 0.49 0.02"]}, "initial-state_shifts_in_r²SCAN_of_the_cell's_107_O_other_than_a_hydroxyl's": {"mean_change_from_the_perfect_film_of_the_13_within_4_Å_eV": -0.09, "greatest_eV": {"here": 0.74, "at_the_same_sites_in_the_perfect_film": 0.71}, "number_over_+0.8_eV": {"here": 0, "at_the_same_sites_in_the_perfect_film": 0}}, "rough_addition_to_the_shifts_beside_the_defect_if_it_were_alone,_with_no_background_or_free_carriers,_as_a_point_charge_in_the_film's_calculated_static_permittivity_eV": -0.24, "mean_seconds_for_one_hole_on_16_vCPUs,_with_the_last_two_starting_from_r²SCAN's_orbitals": {"the start in PBEsol": 260, "r²SCAN": 393, "LAK": 364, "HSE06": 2464}, "run_times": ["r²SCAN ground state, with core levels and field gradients, in VASP, 2 runs (180 to 181 atoms): 541 to 736 s each on 16 vCPUs (AMD EPYC).", "single points with a core hole in r²SCAN, then LAK, then HSE06, in VASP, 3 runs (181 atoms): 2,883 to 4,089 s each on 16 vCPUs (AMD EPYC).", "LAK ground state, with core levels and field gradients, in VASP (181 atoms): 1,197 s on 16 vCPUs (AMD EPYC).", "HSE06 ground state, with core levels and field gradients, in VASP (181 atoms): 2,439 s on 16 vCPUs (Intel Xeon)."]}